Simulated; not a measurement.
{"formula": "Mg2Pt2In", "space_group": "C2/c", "property": "optical response and colour of a metal", "method": {"name": "r²SCAN", "program": "dft", "known_error": "In our tests on 21 metals, its reflectance near 633 nm missed the measured one by 4 percentage points in the median, but by 19 to 28 in copper, TiN and AuAl₂, and in an earlier test by 38 in VN."}, "notes": ["The spectrum is that of independent particles, without local fields or spin–orbit coupling. The free electrons' damping isn't calculated, but taken as 0.1 eV. The transitions between bands are smeared by 0.1 eV, and their lifetimes, which would smooth peaks and dips, are left out.", "A reflectance is a flat surface's at normal incidence, and the colour is that of its mirror reflection in daylight. They and ε are means over polarisations. The film is free-standing and has that mean ε, and the sunlight is AM1.5G. The sphere is far smaller than the wavelength, and a value for a range is a mean over photon energy.", "The lowest plasmon is taken as the first energy at which ε₁ rises through zero with an ε₂ under 2, or under 5 if that zero is sharp. The strongest peak of energy loss can lie far higher. Over 8 eV ε₁ often grazes zero, so the plasmon can be many eV wide, and another zero could have counted. Its energy hasn't been tested against measurement."], "values": {"unscreened_plasma_energy_of_free_electrons_eV": 4.29, "least_unscreened_plasma_energy_over_polarisations_eV": 3.55, "polarisation_of_plasmon_and_onset": "in the direction in which the crystal conducts best", "lowest_plasmon_eV": 12.01, "interband_onset_eV": null, "reflectance_percent": {"450 nm": 51, "550 nm": 52, "633 nm": 54, "650 nm": 55}, "permittivity_at_633_nm": {"ε1": -2.9, "ε2": 13}, "interband_ε2": {"0.5 eV": 83, "0.75 eV": 57, "1 eV": 42, "1.25 eV": 26, "1.5 eV": 17, "2 eV": 13, "3 eV": 12, "5 eV": 5.8}, "plasmonic_quality_−ε1/ε2_at_633_nm": 0.22, "colour_CIELAB": {"L*": 78, "a*": 1, "b*": 2, "C*": 2}, "sunlight_absorbed_by_an_opaque_piece_percent": 38, "daylight_through_a_10_nm_film_percent": 31, "width_of_hyperbolic_range_eV": 0.0, "absorption_of_a_small_sphere_in_water_um2_per_um3": {"400 to 700 nm": 18, "700 to 1350 nm": 6.0}, "mean_interband_ε2_from_800_to_2500_nm": 42}, "structure": {"cell": {"a": 9.983, "b": 5.012, "c": 7.807, "beta": 108.44}, "sites": [["Mg", "8f", 0.1609, 0.1707, 0.1587], ["Pt", "8f", 0.1295, 0.3439, 0.5035], ["In", "4e", 0, 0.7115, 0.25]], "relaxed_in": "r²SCAN", "starting_structure": "a guess, made by putting other elements into a known structure and scaling its cell"}, "ground_state": {"method": "r²SCAN", "program": "dft", "energy_above_hull_meV_per_atom": 86, "magnetic_order": "none"}, "notes_on_the_results": {"notes": ["The free electrons' plasma energy is 4.29 eV (5.2 nearly perpendicular to the ab plane, 4.0 along b and 3.5 at 3° from a). The plasmon is given for light polarised in the direction in which the crystal conducts best. With the transitions between bands, the lowest plasmon lies at 12.01 eV, where that polarisation's ε₁ rises through zero and ε₂, with the free electrons' part, is 1.6.", "For light polarised in the direction in which the crystal conducts best, the ε₂ of the transitions between bands is already over 1 at 0.3 eV, the lowest energy that is looked at, so no onset is given. A clear window, in which it stays under 1 just above the plasmon, is looked for only where the plasmon lies under 5 eV.", "At 633 nm, by axis, ε is −12 + 14i at 4° from c, −4.0 + 12i along b and 7.2 + 13i nearly perpendicular to the bc plane. Depending on the polarisation, the reflectance runs from 40 to 69%, a contrast of 28 points by the unrounded values.", "The absorption of a small sphere of it in water has no strong, clear peak between 0.5 and 5 eV, but rises to 82 μm² per μm³ by 5 eV. The sphere's plasmon needs ε₁ near −3.5 and a small ε₂.", "From 1.57 eV to 3.17 eV, ε₁ is negative for one polarisation and positive for another. But to count as hyperbolic it has to be larger in size than ε₂ in both, and no such range is 0.05 eV wide. Within that stretch it comes nearest at 1.96 eV, where ε is −12 + 14i at 4° from c and 7.3 + 13i nearly perpendicular to the bc plane."]}, "run_times": {"this_property": ["r²SCAN single point with independent-particle optics (10 atoms, 384 k-points, 192-point k-mesh for the optics, 146 bands, k·p interpolation between the k-points): 72 s on 16 vCPUs (Intel Xeon)."]}}